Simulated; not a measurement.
{"formula": "V3SiC2", "space_group": "P6_3/mmc", "property": "relaxed structure and formation energy", "method": {"name": "r²SCAN", "program": "dft", "known_error": "On alloys and other crystals with few anions or none in our tests, it missed measured formation enthalpies by 0.05 eV per atom and volumes by 1.5% on average. Its competing phases and elements may have used one too. Put on one zero, their energies agreed within 0.13 meV per atom in nine of ten, but about one magnetic run in fifty ended in another state."}, "notes": ["A learned potential took the relaxation's first steps, and DFT finished it. No distortion of lower symmetry was looked for, except any that an order of spins or orbitals brings, so the crystal may be unstable against one.", "The hull is built from a list of measured and predicted phases of these elements, in the same method. Most of those were relaxed by a learned potential and then loosely by DFT, which in a few left the potential's cell as it was.", "In our tests the cohesive energies of 22 transition metals missed by 0.4 eV per atom on average, and a compound carries its elements' errors in proportion.", "The states at the Fermi level are averaged over about 0.1 eV.", "A label such as V1 counts that element's sites, in the structure's order.", "The formation energy is relative to bcc V, diamond Si and graphite.", "Our list of phases has no other structure of this formula, so none was compared."], "values": {"formation_energy_eV_per_atom": -0.566, "energy_above_hull_meV_per_atom": 63, "cohesive_energy_eV_per_atom": 6.22, "band_gap_eV": 0.0, "states_at_fermi_level_per_eV_per_atom": 0.64, "unenhanced_sommerfeld_coefficient_mJ_per_K2_per_mol_of_atoms": 1.51, "density_g_per_cm3": 5.43, "volume_Å3_per_atom": 10.44, "magnetic_order": "none", "list_of_orders": [{"order": "spins opposed in 2/3 of the V2–V2 pairs at 2.92 Å (0.2 μB on V)", "energy_meV_per_magnetic_atom": -1.2}, {"order": "no moments", "energy_meV_per_magnetic_atom": 0}], "dimensions_of_bonding": 3, "is_polar": false, "nearest_neighbours_Å": {"V–C": 2.01, "V–Si": 2.56}, "neighbours": {"V1": "6 C at 2.08 Å and 12 V (6 at 2.86 and 6 at 2.92 Å) [VC₆ octahedron]", "V2": "3 C at 2.01 Å, 3 Si at 2.56 Å and 9 V (3 at 2.86 and 6 at 2.92 Å)", "Si": "6 V at 2.56 Å and 6 Si at 2.92 Å [anticuboctahedron]", "C": "6 V (3 at 2.01 and 3 at 2.08 Å) [CV₆ octahedron]"}, "lowest_mixture_of_other_formulas": [{"formula": "V6C5", "space_group": "P3_112", "share_of_atoms": 0.573, "formation_energy_eV_per_atom": -0.662, "structure_is_from": "the Materials Project"}, {"formula": "V10Si6C", "space_group": "P-31m", "share_of_atoms": 0.319, "formation_energy_eV_per_atom": -0.683, "structure_is_by_analogy": true}, {"formula": "SiC", "space_group": "P6_3mc", "share_of_atoms": 0.108, "formation_energy_eV_per_atom": -0.3, "structure_is_from": "the Materials Project"}], "energy_above_that_mixture_meV_per_atom": 63}, "structure": {"cell": {"a": 2.921, "c": 16.95}, "sites": [["V", "2a", 0, 0, 0], ["V", "4f", "1/3", "2/3", 0.1365], ["Si", "2b", 0, 0, 0.25], ["C", "4f", "1/3", "2/3", 0.5723]], "relaxed_in": "r²SCAN", "before_relaxation": {"source": "a calculated one from the Alexandria database", "space_group": "P6_3/mmc", "cell": {"a": 2.944, "c": 17.044}, "sites": [["V", "2a", 0, 0, 0], ["V", "4f", "1/3", "2/3", 0.1352], ["Si", "2b", 0, 0, 0.25], ["C", "4f", "1/3", "2/3", 0.5722]]}}, "notes_on_the_results": {"notes": ["No state is clearly lower than this one, of those found from nine collinear starts. The list's distances and energies, per magnetic atom, are from rougher runs with fewer k-points, on the structure relaxed from parallel spins. With the two compared states relaxed and with the full k-points, the lowest of them lies 0.1 meV per magnetic atom below this state, which is too little to count. The atoms that count as magnetic here are 2/3 of the V."]}, "run_times": {"relaxation_and_ground_state": ["The learned potential PET-OMat, first guess at the structure, which DFT may not use (12 atoms): 12 s on 4 vCPUs (AMD EPYC).", "r²SCAN single point, 13 runs (12 atoms): from 7 s (432 k-points, light settings) to 21 s (432 k-points, spin-polarised, light settings) on 4 vCPUs, summing to 3.2 min.", "r²SCAN single point, 5 runs (24 atoms, spin-polarised): from 10 s (216 k-points, light settings) to 27 s (450 k-points) on 16 vCPUs (AMD EPYC), summing to 81 s.", "r²SCAN relaxation, 3 runs: from 8 s (12 atoms, 507 k-points, 6 steps) to 61 s (24 atoms, 450 k-points, spin-polarised, 5 steps) on 16 vCPUs (AMD EPYC), summing to 81 s.", "r²SCAN single point with band energies (12 atoms, 588 k-points, bands at 162 k-points): 7 s on 16 vCPUs (AMD EPYC).", "Together these used 59 vCPU-minutes."]}}